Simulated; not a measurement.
{"formula": "LiYbP4O12", "space_group": "C2/c", "property": "lattice thermal conductivity", "of": {"temperature_K": 300}, "method": {"name": "the phonons' Boltzmann equation with three-phonon, four-phonon and isotope scattering but none by spins, and wave-like tunnelling between branches, on forces from r²SCAN", "program": "The DFT code, phono3py 4.13 and FourPhonon 1.3, with our own scripts for the force constants", "known_error": "In our test of r²SCAN near 300 K on 44 crystals that are bonded in three dimensions, it lay typically 13% above single crystals' measured values and 50% above polycrystals', and one in ten was off by a factor of 2. None of those was a metal or a magnet, or held hydrogen."}, "notes": ["The conductivity is a mean over directions, for the perfect lattice as it is at 0 K, whether or not that survives to this temperature.", "The force constants were fitted to the forces in 70 randomly displaced supercells, with Born charges found by perturbation theory with PBEsol+U, on the crystal as relaxed in that, with a U of 5.4 eV on Yb.", "The forces are those of the ferromagnetic state that was calculated, at 0 K. Heat that the spins carry is left out, and so is their scattering of phonons. That scattering would lower the lattice's part, above all where the spins are disordered. In our test at 300 K, MnF₂, MnO and MnTe, and NiO and Fe₂O₃ with a U, came out at 0.7 to 1.4 times their measured conductivities, but Cr₂O₃ at 3.4 times.", "The strongest bonds set the cubic forces' share, which says little of a loosely held atom.", "The carriers' medians are weighted by the heat that each mode carries, and that of the free path needn't be the product of the other two. These medians follow whichever modes still carry the heat, so more scattering can raise them.", "Branches are counted from the lowest at each wavevector.", "The phonons' mesh has 150 wavevectors, and a listed mode's share of the heat is that of all its equivalent wavevectors together. The modes nearest Γ also stand for the longer waves that the mesh misses, so their shares, and those of the lowest frequencies, depend on the mesh.", "Tunnelling between branches is in the conductivity, and is left out of the shares of the heat and of the medians.", "An element's sites are numbered in the order in which the structure lists them.", "The heat capacity and the diffusivity too are the vibrations' alone.", "Wavevectors q are in the reciprocal axes of the conventional cell.", "The values leave out spin–orbit coupling.", "The remaining notes are on the crystal's structure and ground state.", "r²SCAN binds trivalent Yb too weakly, by about 0.6 eV for each Yb atom beyond its usual error, and divalent YbCl₂ by 0.4, in our tests against measurement. It also puts Yb's filled 4f levels too high, which narrows the gap of a compound of divalent Yb or closes it.", "Beside the open 4f shell of trivalent Ce, Eu or Yb, the gap in r²SCAN usually opens at the 4f levels, and was 4 to 8 times too narrow in our tests on five oxides.", "With spin–orbit coupling a gap in r²SCAN is usually too narrow, so it needn't be nearer the real one than the gap without.", "r²SCAN can choose the wrong magnetic order, or give one to a crystal that really has none."], "caution": "Some of these results are doubtful; see the notes after them.", "values": {"conductivity_W_per_m_K": 2.1, "conductivity_by_axis_W_per_m_K": {"a": 2.2, "b": 2.0, "c": 1.9}, "principal_conductivities_W_per_m_K": [1.9, 2.0, 2.5], "isotopically_pure_conductivity_W_per_m_K": 2.1, "conductivity_in_100_nm_grains_W_per_m_K": 1.7, "conductivity_by_axis_within_one_100_nm_grain_W_per_m_K": {"a": 1.7, "b": 1.8, "c": 1.5}, "frequency_below_which_heat_is_carried_in_100_nm_grains_cm-1": {"50%": 60, "90%": 411}, "percent_of_heat_by_the_lowest_three_branches_in_100_nm_grains": 61, "lattice_thermal_diffusivity_mm2_per_s": 1.0, "isochoric_heat_capacity_MJ_per_m3_K": 2.14, "heat_carriers": {"median_free_path_nm": 17, "median_speed_km_per_s": 2.8, "median_lifetime_ps": 6.3, "percent_of_heat_capacity_that_carries_half_the_heat": 0.65}, "frequency_below_which_heat_is_carried_cm-1": {"50%": 52, "90%": 330}, "percent_of_heat_by_frequency_cm-1": {"0 to 100": 78, "100 to 200": 10, "200 to 300": 2, "300 to 400": 3, "400 to 500": 2, "500 to 600": 2, "over 600": 4}, "percent_of_heat_by_branch": {"1": 17, "2": 29, "3": 23, "4": 3, "5": 3, "6": 2, "7 to 108": 23}, "modes_that_carry_the_most_heat": [{"branch": 3, "at": "q = (1/3, 0, 0)", "equivalent_wavevectors": 2, "frequency_cm-1": 51, "speed_km_per_s": 5.5, "lifetime_ps": 16, "percent_of_heat": 5.7}, {"branch": 2, "at": "q = (2/5, 0, −1/5)", "equivalent_wavevectors": 2, "frequency_cm-1": 26, "speed_km_per_s": 2.9, "lifetime_ps": 48, "percent_of_heat": 5.0}, {"branch": 3, "at": "q = (1/15, 0, −1/5)", "equivalent_wavevectors": 2, "frequency_cm-1": 41, "speed_km_per_s": 5.1, "lifetime_ps": 15, "percent_of_heat": 4.2}, {"branch": 2, "at": "q = (1/15, 0, −1/5)", "equivalent_wavevectors": 2, "frequency_cm-1": 25, "speed_km_per_s": 3.1, "lifetime_ps": 32, "percent_of_heat": 3.5}, {"branch": 2, "at": "q = (2/5, 1/5, −1/5)", "equivalent_wavevectors": 4, "frequency_cm-1": 49, "speed_km_per_s": 4.0, "lifetime_ps": 9.1, "percent_of_heat": 3.3}, {"branch": 3, "at": "q = (0, 1/5, 0)", "equivalent_wavevectors": 2, "frequency_cm-1": 54, "speed_km_per_s": 5.2, "lifetime_ps": 7.5, "percent_of_heat": 3.2}, {"branch": 2, "at": "q = (1/3, 1/5, 0)", "equivalent_wavevectors": 4, "frequency_cm-1": 48, "speed_km_per_s": 3.2, "lifetime_ps": 12, "percent_of_heat": 2.9}, {"branch": 3, "at": "q = (2/5, 0, −1/5)", "equivalent_wavevectors": 2, "frequency_cm-1": 47, "speed_km_per_s": 5.1, "lifetime_ps": 8.1, "percent_of_heat": 2.6}], "heat_capacity_weighted_anharmonic_linewidth_percent_of_frequency": 1.9, "cubic_forces_at_classical_thermal_displacements_percent_of_harmonic": 13, "four_phonon_percent_of_heat_carrying_phonons_scattering": 12, "tunnelling_percent_of_conductivity": 17}, "structure": {"cell": {"a": 16.169, "b": 7.014, "c": 9.499, "beta": 125.98}, "sites": [["Li", "4e", 0, 0.2067, 0.25], ["Yb", "4e", 0, 0.702, 0.25], ["P", "8f", 0.1365, 0.0528, 0.1573], ["P", "8f", 0.1454, 0.3496, 0.5969], ["O", "8f", 0.0642, 0.0039, 0.2018], ["O", "8f", 0.0693, 0.4178, 0.4156], ["O", "8f", 0.1122, 0.2172, 0.0398], ["O", "8f", 0.1269, 0.3807, 0.7311], ["O", "8f", 0.1557, 0.1254, 0.5765], ["O", "8f", 0.2451, 0.0783, 0.3406]], "relaxed_in": "r²SCAN", "starting_structure": "a measured one from the Crystallography Open Database"}, "ground_state": {"method": "r²SCAN", "program": "dft", "energy_above_hull_meV_per_atom": 0, "magnetic_order": "ferromagnetic", "kind_of_order_is_decided_in_this_method": false}, "notes_on_the_results": {"notes": ["The direction of the lowest principal value lies 8° from c.", "The conductivity would be 13% higher without four-phonon scattering, and 1% lower in the relaxation-time approximation.", "Our own correction for the longest sound waves, which phono3py's mesh samples poorly, gives 16% of the conductivity.", "The grains' walls are taken to scatter every phonon. The conductivity in grains includes 0.36 W/(m K) of tunnelling, which was calculated again with the walls' scattering added to the modes' widths. The values by axis within one grain include tunnelling.", "Tunnelling isn't calculated again for the mean values without four-phonon scattering and with one isotope of each element, but is held at 0.35 W/(m K).", "By the fitted force constants, the lowest optical mode at Γ is 68 cm⁻¹, moving the atoms mostly along b, with 46% of its kinetic energy on Yb, 33% on O (11% on O2) and 20% on P (13% on P2); and the lowest mode of the waves that double the cell, at q = (1, 0, 1/2), is 45 cm⁻¹, moving the atoms mostly along b, with 38% of its kinetic energy on Yb, 37% on O and 24% on P (12% on P2 and 11% on P1). A mode can be low because its atoms are heavy, so these shares needn't show which atom is held most loosely.", "The fitted force constants give no imaginary phonon.", "Its stability wasn't tested further by a spectrum from frozen waves.", "The remaining notes are on the crystal's structure and ground state.", "The magnetic order is undecided, since the lowest states are too close to rank with confidence."]}, "run_times": {"this_property": ["Drawing of randomly displaced supercells: 6 s on 4 vCPUs (AMD EPYC).", "r²SCAN single point, 74 runs (spin-polarised): from 29 s (108 atoms, 4 k-points) to 9.5 min (180 atoms, 9 k-points) on 16 vCPUs, summing to 3.9 h.", "PBEsol+U single point, 2 runs (36 atoms, 24 k-points, spin-polarised): 1.9 to 2.1 min each on 4 vCPUs (Intel Xeon).", "PBEsol+U single point (36 atoms, 96 k-points, spin-polarised): 44 s on 16 vCPUs (Intel Xeon).", "PBEsol+U search for the lowest filling of the orbitals (36 atoms, 8 k-points, spin-polarised, light settings): 8.6 min on 4 vCPUs (Intel Xeon).", "PBEsol+U relaxation (36 atoms, 24 k-points, spin-polarised, 9 steps): 2.3 min on 16 vCPUs (Intel Xeon).", "PBEsol+U single point with band energies, 2 runs (36 atoms, 96 k-points, spin-polarised): 31 s (bands at 24 k-points) and 86 s (bands at 74 k-points) on 16 vCPUs.", "PBEsol+U DFPT permittivity and Born charges with their ground state (36 atoms, 36 k-points, 48-point k-mesh for the field's response in a reduced basis, spin-polarised): 15 min on 16 vCPUs (Intel Xeon).", "phono3py and FourPhonon, phonon Boltzmann transport with three-phonon scattering and randomly sampled four-phonon processes, after a fit of force constants to given forces (36 atoms, 150 three-phonon q-points): 13 min on 16 vCPUs (AMD EPYC).", "Together these used 72 vCPU-hours."]}}